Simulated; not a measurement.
{"formula": "KTlGeO4", "space_group": "P2_1/m", "property": "spin–orbit splittings at the band edges", "method": {"name": "r²SCAN with spin–orbit coupling", "program": "dft", "known_error": "In our tests on 11 semiconductors with no atom heavier than tellurium, r²SCAN's split-off energies were typically 5% under the measured ones (in Carrier and Wei, arXiv:cond-mat/0403409), while its gaps are usually too narrow, and its spin splittings have had only one test against measurement (Sakano et al., arXiv:1205.3005)."}, "notes": ["The bands, and so the gap, were made self-consistent with spin–orbit coupling, with no atom moved.", "The crystal has an inversion, which with time reversal keeps every level twofold, so no band's spins are split.", "The remaining notes are on the crystal's structure and ground state.", "The gap in r²SCAN is typically 20 to 30% too narrow, by our tests."], "structure": {"cell": {"a": 5.683, "b": 5.819, "c": 7.245, "beta": 107.6}, "sites": [["K", "2e", 0.1998, 0.25, 0.4363], ["Tl", "2e", 0.2974, 0.25, 0.9552], ["Ge", "2e", 0.7596, 0.25, 0.8377], ["O", "2e", 0.9457, 0.25, 0.6855], ["O", "2e", 0.9725, 0.25, 0.0695], ["O", "4f", 0.4598, 0.5228, 0.1887]], "relaxed_in": "r²SCAN", "starting_structure": "a calculated one from the Alexandria database"}, "values": {"r²SCAN_gap_without_the_coupling_eV": 1.63, "r²SCAN_gap_with_the_coupling_eV": 1.64, "valence_top_at": "Γ", "conduction_bottom_at": "Γ", "valence_spin_splitting_meV": 0, "valence_spin_splitting_coefficient_α_eV_Å": 0, "conduction_spin_splitting_meV": 0, "conduction_spin_splitting_coefficient_α_eV_Å": 0}, "ground_state": {"method": "r²SCAN", "program": "dft", "energy_above_hull_meV_per_atom": 66, "magnetic_order": "none"}, "notes_on_the_results": {"notes": ["Without the coupling, neither edge is a threefold level that lies clear of the other bands, so no split-off energy is given."]}, "run_times": {"this_property": ["r²SCAN+SOC single point with band energies (14 atoms, 40 k-points, with a search for the band edges over many further k-points): 18 s on 16 vCPUs (Intel Xeon)."]}}